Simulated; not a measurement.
{"formula": "RbTl(SeH)2", "space_group": "I4/m", "property": "relaxed structure and formation energy", "method": {"name": "r²SCAN+rVV10", "program": "our DFT code"}, "notes": ["The values with spin–orbit coupling rest on a further run, with no atom moved. All the others leave it out. In our tests on six compounds, our DFT code and VASP differed by 0.01 eV per atom on average in the coupling's effect on the formation energy.", "The hull is built from a list of measured and predicted phases of these elements, in the same method. Most of those were relaxed by a learned potential and then loosely by DFT, which in a few left the potential's cell as it was.", "Without spin–orbit coupling, which lowers free atoms of Tl, Pb, Bi and Po, the cohesive energy is too high.", "The formation energy leaves out zero-point energy, which matters with so much hydrogen.", "The formation energy is relative to bcc Rb, hcp Tl, H₂ molecules and trigonal Se.", "Our list of phases has no other structure of this formula, so none was compared.", "The gap in r²SCAN+rVV10 is typically 20 to 30% too narrow, by our tests.", "With spin–orbit coupling a gap in r²SCAN+rVV10 is usually too narrow, so it needn't be nearer the real one than the gap without."], "values": {"formation_energy_eV_per_atom": -0.536, "energy_above_hull_meV_per_atom": 10, "cohesive_energy_eV_per_atom": 2.75, "band_gap_eV": 1.97, "gap_is_direct": true, "least_direct_gap_eV": 1.97, "density_g_per_cm3": 5.36, "volume_Å3_per_atom": 23.21, "magnetic_order": "none", "formation_energy_with_spin_orbit_eV_per_atom": -0.512, "band_gap_with_spin_orbit_eV": 1.71, "least_direct_gap_with_spin_orbit_eV": 1.71, "dimensions_of_bonding": 3, "is_polar": false, "nearest_neighbours_Å": {"H–Se": 1.49, "Tl–Se": 3.29, "Rb–Se": 3.49}, "neighbours": {"Rb": "8 Se (4 at 3.49 and 4 at 3.68 Å) and 4 Tl at 3.94 Å [RbSe₈ cube]", "Tl": "8 Se (4 at 3.29 and 4 at 3.87 Å) and 4 Rb at 3.94 Å", "H": "1 Se at 1.49 Å, facing 1 Se at 2.69 Å (Se–H···Se 178°)", "Se": "1 H at 1.49 Å, 4 Tl (2 at 3.29 and 2 at 3.87 Å) and 4 Rb (2 at 3.49 and 2 at 3.68 Å)"}, "shortest_distances_of_other_pairs_Å": {"Tl–Tl": 4.0}, "lowest_mixture_of_other_formulas": [{"formula": "RbTlSe2", "space_group": "I4/mcm", "share_of_atoms": 0.667, "formation_energy_eV_per_atom": -0.816, "structure_is_by_analogy": true}, {"formula": "H2", "space_group": "I4/mmm", "share_of_atoms": 0.333, "formation_energy_eV_per_atom": -0.004, "structure_is_from": "the Materials Project"}], "energy_above_that_mixture_meV_per_atom": 10}, "structure": {"cell": {"a": 7.863, "c": 9.012}, "sites": [["Rb", "4d", 0, 0.5, 0.25], ["Tl", "4e", 0, 0, 0.2218], ["H", "8h", 0.2432, 0.4131, 0], ["Se", "8h", 0.2239, 0.7543, 0]], "relaxed_in": "r²SCAN+rVV10", "before_relaxation": {"source": "a calculated one, made by putting other elements into a structure from the Materials Project or the Crystallography Open Database and relaxing it with the learned potential PET-OMat", "space_group": "I4/m", "cell": {"a": 8.249, "c": 9.42}, "sites": [["Rb", "4d", 0, 0.5, 0.25], ["Tl", "4e", 0, 0, 0.2057], ["H", "8h", 0.2464, 0.381, 0], ["Se", "8h", 0.1997, 0.7481, 0]]}}, "notes_on_the_results": {"notes": ["DFT reaches this structure both by itself and after a learned potential has taken the relaxation's first steps. No distortion of lower symmetry was looked for, except any that an order of spins or orbitals brings, so the crystal may be unstable against one.", "Through its 8 Se, Tl shares faces with 2 Tl, edges with 4 Tl, and corners with 8 Tl. That count leaves out Rb.", "No moments survive from a start with parallel spins.", "The band gap is direct, at the zone-boundary point k = (0, 0, 1). Here k is in the reciprocal axes of the conventional cell."], "on_the_method": {"known_error": "On compounds with a large volume per atom in our tests, it missed measured formation enthalpies by 0.06 eV per atom and volumes by 1.7% on average. Its competing phases and elements may have used any of our builds. Put on one zero, their energies agreed within 0.13 meV per atom in nine of ten, but about one magnetic run in fifty ended in another state."}}, "run_times": {"relaxation_and_ground_state": ["Our DFT code, r²SCAN+rVV10 single point, 4 runs (12 atoms): from 12 s (3×3×3 k-mesh, spin-polarised) to 22 s (128 k-points) on 4 vCPUs (Intel Xeon), summing to 63 s.", "Our DFT code, r²SCAN+rVV10 relaxation, 2 runs (12 atoms, 6 steps): 19 s (3×3×3 k-mesh) and 25 s (32 k-points) on 4 vCPUs (Intel Xeon).", "Our DFT code, r²SCAN+rVV10 single point with band energies (12 atoms, 32 k-points, bands at 44 k-points): 10 s on 16 vCPUs (Intel Xeon).", "Our DFT code, r²SCAN+rVV10 single point with band energies (12 atoms, 32 k-points, bands at 3 k-points): 15 s on 4 vCPUs (Intel Xeon).", "Our DFT code, r²SCAN+rVV10+SOC single point with band energies, 2 runs (12 atoms, 3×3×3 k-mesh): 8 s (bands at 7 k-points) and 11 s (with a search for the band edges over many further k-points) on 16 vCPUs (Intel Xeon).", "Together these used 16 vCPU-minutes."]}}